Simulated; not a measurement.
{"step": "CH2CCHC* → CHCCHC* + H*", "face": "NiSi(010)", "about": "Part of a network of reactions for the thermal atomic layer deposition of NiSi on itself. The slab was cut from the crystal at rev-vdW-DF2's lattice (a = 5.156, b = 3.364, c = 5.600 Å), and is 6.7 Å thick, with its lowest 40% of atoms held and Ni and Si outermost. In rev-vdW-DF2 its surface energy is 16% above that of the lowest face that was tried, (111), at chemical potentials midway between those of the film's equilibria with its two neighbouring solids. In rev-vdW-DF2's tests of this slab with Cl, CO and an adatom, a finer k-mesh than the energies' moved an energy of adsorption by up to 0.01 eV (0.9%), a wider cell (where the site was the same) by 0.05 eV (3.9%), and more held layers by 0.03 eV (2.3%), where the percentages are of those energies' mean size. Large adsorbates in the wide cell also shift the top atoms sideways, by up to 0.5 Å, which those tests don't cover. ", "method": "Plane-wave PAW DFT in our DFT code. rev-vdW-DF2 made the structures and vibrations, from starts that learned potentials proposed, and r²SCAN+rVV10, optB88-vdW and RPBE are single points on those structures. optB88-vdW is close kin to rev-vdW-DF2, so their agreement shows little, and RPBE has no dispersion, so it binds large fragments too weakly. A star marks what is adsorbed. Each fragment is alone in its cell on a clean face, where a film that grows is crowded and rough. Energies are electronic, with no zero-point energy unless they say so. The slab is Ni40Si40, with its lowest 32 atoms held, in a cell of 1.16 nm² by 22.5 Å, with a dipole correction. Its k-mesh is 2×2 shifted for structures and 3×3 shifted for energies, which are extrapolated from a Gaussian smearing of 0.2 eV. Each energy had a search for lower electronic states. rev-vdW-DF2's also tested for a magnet, and the other methods have spin only where it found one. Wavenumbers are with the slab held still, so by the reduced mass the stretch of a bond to one of its atoms is too low, by up to about half where that atom is much the lighter. Reactants and products are each at their lowest found, and apart, from runs that aren't among those timed here. Atoms count as bonded within 1.22 times the sum of their covalent radii plus 0.1 Å, and hollows of different stacking aren't told apart.", "search": "The learned potential PET-MAD began 18 scans and 40 guesses with the bonds half made, and refined the lowest, which it also tried at 24 other places. Another learned potential climbed from 32 copies of the lowest tops. DFT tried 2 of the lowest paths, and a lower one may exist. Moves between sites and conformers are taken to be faster than the step. One calculator jumped between all these structures, which is the likely cause of any warning on its trajectory's energy.", "known_errors": ["Against 15 barriers of small molecules on Ru, Rh, Ir and NiAl, derived from measurements (three are those of functionals that match molecular beams, one of them RPBE), the mean absolute error was 0.41 eV (46% of the mean size) in rev-vdW-DF2, 0.50 (55%) in r²SCAN+rVV10, 0.35 (39%) in optB88-vdW and 0.16 (18%) in RPBE. On average rev-vdW-DF2 put the 7 from the gas 0.56 eV (77%) too low, the 5 splittings on the surface 0.29 eV (31%) too low and the 3 recombinations 0.28 eV (22%) too high. In rev-vdW-DF2, 29 differences between them of over 0.2 eV (0.87 on average) were 58% off, and 86% had the right sign. So rev-vdW-DF2 missed our pass mark (0.2 eV and 25%, with differences under 50% off and 85% right in sign). RPBE met it. Trends between faces are barely tested. No measured case had a halogen, a precursor or a large ligand, or was on Mo or a silicide.", "A random 162 steps were searched again on PET-MAD alone, about three times as hard and from another seed. In rev-vdW-DF2 its top was over 0.1 eV lower (about 14% of a typical barrier) in 24, and that much higher in 11. Only 10 of the lower ones were converged saddles that lead to the products, and those were at most 0.5 eV lower.", "As a test of the program alone, VASP made r²SCAN+rVV10 single points on the same structures for 1099 steps of smaller fragments without spin. Its barriers differed from our DFT code's by a mean 0.004 eV (0.6% of their mean size), and by at most 0.03."], "outcome": "The top is a saddle that was converged on DFT's forces, with a negative curvature along its mode. DFT relaxations from its two sides gave the structures before and after it. Those could stop at 0.05 eV/Å, so either may be a shelf and no true minimum.", "top_above_the_reactants_eV": {"rev-vdW-DF2": 1.2, "r²SCAN+rVV10": 1.24, "optB88-vdW": 1.23, "RPBE": 1.29, "range": "0.09 eV, 7% of their mean size (0.04 eV without RPBE)"}, "reaction_energy_eV": {"rev-vdW-DF2": 0.66, "r²SCAN+rVV10": 0.55, "optB88-vdW": 0.68, "RPBE": 0.66, "range": "0.13 eV, 20% of their mean size (0.13 eV without RPBE)", "signs": "agree"}, "rates": {"about": "By transition-state theory, at kT/h over the highest in free energy of the top and the two sides, with no tunnelling, diffusion or count of equivalent paths. Where two fragments meet, a constant is per site, and is to be multiplied by both coverages. The adsorbate's atoms vibrate harmonically on a rigid slab, with imaginary modes and those under 50 cm⁻¹ raised to that, which understates the entropy of what is loosely bound.", "°C": [200, 300, 400], "forward": {"rev-vdW-DF2_zero_point_change_to_the_top_eV": -0.18, "rev-vdW-DF2_prefactor_over_the_top_at_300_°C_per_s": "6.7e+12", "log10_rate_constant_per_s": {"rev-vdW-DF2": [1.8, 3.8, 5.2], "r²SCAN+rVV10": [1.4, 3.4, 4.9], "optB88-vdW": [1.5, 3.6, 5.0], "RPBE": [0.9, 3.0, 4.6], "range": [0.9, 0.8, 0.6], "range_without_RPBE": [0.4, 0.4, 0.3]}}, "backward": {"rev-vdW-DF2_zero_point_change_to_the_top_eV": -0.06, "rev-vdW-DF2_prefactor_over_the_top_at_300_°C_per_s": "9.8e+12", "log10_rate_constant_per_s": {"rev-vdW-DF2": [7.8, 8.7, 9.4], "r²SCAN+rVV10": [6.1, 7.4, 8.2], "optB88-vdW": [7.7, 8.7, 9.4], "RPBE": [6.8, 8.0, 8.7], "range": [1.7, 1.3, 1.2], "range_without_RPBE": [1.7, 1.3, 1.2]}}}, "in_rev-vdW-DF2": {"apart": {"CH2CCHC*": "C to 1 Ni and 2 Si; C to 1 Ni (×2); C to 1 Ni and 1 Si", "CHCCHC*": "C to 2 Ni and 1 Si; C to 1 Ni; C to 1 Ni and 1 Si (×2)", "H*": "H to 1 Si"}, "along_the_path": {"before": {"eV_against_the_top_on_the_structures_mesh": -1.05, "parting_C5–H7_Å": 1.12, "bonded": "C to 1 Ni and 2 Si; C to 1 Ni; C to 1 Ni and 1 Si; C to 2 Ni"}, "top": {"eV_against_the_top_on_the_structures_mesh": 0.0, "parting_C5–H7_Å": 2.19, "bonded": "C to 1 Ni and 2 Si; C to 1 Ni; C to 1 Ni and 1 Si; C to 2 Ni; H to 1 Ni"}, "after": {"eV_against_the_top_on_the_structures_mesh": -0.21, "parting_C5–H7_Å": 2.96, "bonded": "C to 1 Ni and 2 Si; C to 1 Ni; C to 1 Ni and 1 Si; C to 2 Ni; H to 2 Ni"}}, "at_the_top": {"bonds_to_the_slab_Å": {"C1–Si(s)": [1.89, 1.95], "C1–Ni(s)": [2.16], "C2–Ni(s)": [2.15], "C4–Si(s)": [1.93], "C4–Ni(s)": [2.14], "C5–Ni(s)": [1.9, 1.99], "H7–Ni(s)": [1.5]}, "own_bonds_Å": {"C1–C2": 1.44, "C2–H3": 1.1, "C2–C4": 1.49, "C4–C5": 1.43, "C5–H6": 1.1}, "bader_charge_e": -2.44, "bader_charges_e": {"C1": -1.35, "C2": -0.09, "H3": 0.06, "C4": -0.71, "C5": -0.28, "H6": 0.06, "H7": -0.13}, "work_function_eV": {"clean": 5.01, "with_it": 4.71}, "d_band_centre_of_the_bonded_atoms_when_clean_eV": -1.77, "largest_move_of_a_slab_atom_Å": 1.11, "wavenumbers_cm-1": "238i 291 322 351 399 416 425 497 504 597 662 736 787 972 1086 1144 1206 1275 1847 2980 2981", "structure_Å": "C1 0.00 0.00 0.86; C2 0.89 0.97 1.44; H3 1.60 0.67 2.22; C4 0.85 2.42 1.12; C5 1.88 3.35 1.46; H6 2.50 3.22 2.36; H7 1.44 5.50 1.47; Si(s) 0.46 -1.78 0.21; Si(s) -1.54 0.62 -0.05; Ni(s) 1.90 -0.03 -0.17; Si(s) -0.63 3.28 0.23; Ni(s) 2.57 2.43 -0.16; Ni(s) 2.13 4.85 0.32"}}, "notes_on_the_results": {"doubts": ["CHCCHC* moves an atom of the slab by 1.18 Å, so it doesn't simply lie on the face as that was cut.", "The top moves an atom of the slab by 1.11 Å, so it doesn't simply lie on the face as that was cut."]}, "run_times": ["a search for a fragment's poses with the learned potential PET-MAD (87 atoms): 564 s on 16 vCPUs (AMD EPYC).", "a search for a step's saddles with the learned potential PET-MAD (87 atoms): 768 s on 16 vCPUs (AMD EPYC).", "rev-vdW-DF2 search for a saddle and its ends in our DFT code, with the learned potential PET-MAD choosing the steps (87 atoms): 1,803 s on 16 vCPUs (Intel Xeon).", "rev-vdW-DF2 relaxation of a slab in our DFT code (80 atoms): 40 s on 16 vCPUs (Intel Xeon).", "rev-vdW-DF2 single point on a slab in our DFT code, with a search for lower electronic states, 3 runs (80 to 87 atoms): 25 to 773 s each on 16 vCPUs (AMD EPYC, Intel Xeon).", "r²SCAN+rVV10 single point on a slab in our DFT code, with a search for lower electronic states, 2 runs (80 to 87 atoms): 149 to 243 s each on 16 vCPUs (AMD EPYC, Intel Xeon).", "optB88-vdW single point on a slab in our DFT code, with a search for lower electronic states, 2 runs (80 to 87 atoms): 48 to 67 s each on 16 vCPUs (AMD EPYC, Intel Xeon).", "RPBE single point on a slab in our DFT code, with a search for lower electronic states, 2 runs (80 to 87 atoms): 28 to 37 s each on 16 vCPUs (AMD EPYC).", "searches for saddles and their ends with a learned potential, and not DFT (87 atoms): 15 s on one shared H100.", "rev-vdW-DF2 force constants of an adsorbate by finite differences in our DFT code, 2 runs (87 atoms): 453 to 510 s each on 16 vCPUs (AMD EPYC, Intel Xeon)."]}